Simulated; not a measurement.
{"formula": "Zr4TiZn3", "space_group": "P4/mmm", "property": "Bader charges", "method": {"name": "r²SCAN, with Bader's analysis of the density", "program": "our DFT code", "known_error": "In our tests on over 100 crystals, our DFT code's and VASP's mean charges of an element differed by 0.01 e in the median, and by about 0.3 e at most, in perchlorates, where our DFT code's match a calculation with all the electrons."}, "notes": ["Sites are numbered by element in the order of the structure's list, and are given only where an element's atoms differ by 0.05 e or more.", "A Bader charge is not an oxidation state: in a salt it's usually smaller, and in an alloy it also counts how the atoms share the space.", "Our own script averages the atoms' charges, and gives any maximum of the density on a bond between two like atoms of a non-metal or metalloid to those atoms.", "Electrons between the atoms, as in an electride, count as an atom's unless the density has a maximum there."], "caution": "The crystal's structure or ground state is in some doubt; see the notes after the results.", "values": {"mean_charges_e": {"Zr": 0.8, "Ti": 0.17, "Zn": -1.12}, "charges_of_unlike_sites_e": {"Zr1": 0.52, "Zr2": 1.08, "Zn1": -1.09, "Zn2": -1.14}, "mean_basin_volumes_Å3": {"Zr": 18.5, "Ti": 16.9, "Zn": 20.4}}, "structure": {"cell": {"a": 3.342, "c": 13.624}, "sites": [["Zr", "2g", 0, 0, 0.1322], ["Zr", "2g", 0, 0, 0.378], ["Ti", "1c", 0.5, 0.5, 0], ["Zn", "1d", 0.5, 0.5, 0.5], ["Zn", "2h", 0.5, 0.5, 0.2548]], "relaxed_in": "r²SCAN", "starting_structure": "a calculated one from the Alexandria database"}, "ground_state": {"method": "r²SCAN", "program": "our DFT code", "energy_above_hull_meV_per_atom": 15, "magnetic_order": "antiferromagnetic"}, "notes_on_the_results": {"notes": ["The remaining notes are on the crystal's structure and ground state.", "Only some starts reach its moments, and DFT often gives such a metal moments that the real one lacks, so this one's may not be real."]}, "run_times": {"this_property": ["Our DFT code, r²SCAN single point with Bader charges (16 atoms, 288 k-points, spin-polarised): 25 s on 16 vCPUs (AMD EPYC)."]}}